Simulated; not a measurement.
{"formula": "Ag4P2S7", "space_group": "C2/c", "property": "point defect", "of": {"defect": "S vacancy", "site": ["S", "8f", 0.0047, 0.3654, 0.5993]}, "method": {"name": "HSE06 supercell at one k-point, with the atoms held where r²SCAN left them after a search in PBEsol, and corrected for its size", "program": "VASP 6.6.1, with our DFT code for the band gap and the permittivities, and pydefect 0.10.1 for the correction", "known_error": "Seven anion vacancies' levels were 0.5 eV from measured ones on average."}, "notes": ["Charges from +2 to 0 were calculated, in a supercell of 78 atoms whose images lie 10.9 Å apart. There, at one mean-value k-point, away from Γ, VASP relaxed six defect structures with PBEsol, and then, with r²SCAN, the best at each charge that the defect held. A relaxation stops, often at its first step in the second functional, once it is predicted to gain under 4 meV more in the first or 8 meV in the second, and that gain is counted. One that runs out of steps may have up to 50 meV left. The size correction (after Kumagai and Oba) uses a static permittivity of 8.6 to 11.7 by axis. Of three sites it is on the one that is lowest at a charge of +2, by 0.10 and 0.24 eV in PBEsol. Its other charges were started only there, and on another site its levels may differ. Of the four sites that S has, only three were calculated.", "VASP then ran HSE06 on one of the defect's structures and on the perfect cell, with the atoms held. Those are the states that were stable in r²SCAN or might become so, and the hybrid hasn't tested any other charge. The valence-band top is the perfect cell's highest level, moved by r²SCAN's step from its k-point to the true top, and the gap of 2.9 eV is HSE06's by our DFT code.", "The remaining notes are on the crystal's structure and ground state.", "r²SCAN puts Cu's and Ag's filled d levels too high, so such a compound's gap is typically 0.6 to 1.1 eV too narrow, and can close."], "caution": "Some of these results are doubtful; see the notes after them.", "values": {"host_band_gap_eV": 2.9, "stable_charges": [0], "further_charges_may_be_stable": true, "transition_levels": []}, "structure": {"cell": {"a": 10.881, "b": 6.547, "c": 16.333, "beta": 106.73}, "sites": [["Ag", "8f", 0.0394, 0.2153, 0.0538], ["Ag", "8f", 0.2421, 0.2084, 0.662], ["P", "8f", 0.1088, 0.1779, 0.8567], ["S", "4e", 0, -0.0024, 0.25], ["S", "8f", 0.0047, 0.3654, 0.5993], ["S", "8f", 0.1731, 0.064, 0.4359], ["S", "8f", 0.2439, 0.1786, 0.1766]], "relaxed_in": "r²SCAN", "starting_structure": "a measured one from the Crystallography Open Database"}, "ground_state": {"method": "r²SCAN", "program": "our DFT code", "energy_above_hull_meV_per_atom": 0, "magnetic_order": "none"}, "notes_on_the_results": {"notes": ["The defect seems to be neutral at every Fermi level, with no level found in the gap. No positive state was found to be stable in the gap. No negative state was found to be stable in the gap.", "Counting from the valence-band top, the study from r²SCAN's energies, in the same gap, has no level in the gap.", "At a charge of 0, its nearest P (at first 2.01 Å away) moves about 0.35 Å inwards.", "No run was made at a negative charge, since the search stops where PBEsol shows no level of the defect's own for more electrons, so such a state isn't ruled out.", "The study in r²SCAN has these doubts, which the hybrid hasn't tested. A separate search, for the crystal's doping limits, found this defect lower, with a formation energy at the valence-band top of 2.66 eV at a charge of −1 and 4.58 eV at −2, though perhaps on another site. So a stable charge or a level may be missing or wrong here.", "HSE06 often makes so wide a gap too narrow, by a few tenths of an eV or, in the widest, by over 2 eV, so levels may lie further from one edge or both than is given, and one just inside the true gap may be missed."]}, "run_times": {"this_property": ["Our DFT code, r²SCAN single point (26 atoms, 15 k-points): 15 s on 4 vCPUs (AMD EPYC).", "Our DFT code, HSE06 single point with band energies (26 atoms, 15 k-points, bands at 2 k-points): 4.5 min on 16 vCPUs (AMD EPYC).", "Our DFT code, r²SCAN single point with band energies (26 atoms, 36 k-points, bands at 4 k-points): 11 s on 16 vCPUs (AMD EPYC).", "Our DFT code, r²SCAN DFPT Γ-point phonons, permittivity and Born charges with their ground state (26 atoms, 32 k-points, further k-points of its own for the field's response): 2.5 min on 16 vCPUs (AMD EPYC).", "pydefect, finite-size charge corrections, 5 runs: 3 s each on 4 vCPUs, summing to 15 s.", "Its runs, timed or not, include those on the perfect crystal, and the semilocal search for the defect's structures."]}}